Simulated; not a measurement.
{"step": "HCHO* → CH2* + O*", "covered_by": "Cl*, 6 in the cell, or 6.0 a nm²", "face": "Rh(111)", "about": "Part of a network of reactions for the thermal atomic layer deposition of Rh on itself. The slab was cut from the crystal at rev-vdW-DF2's lattice (a = 3.811 Å), and is 6.6 Å thick, with its lowest 50% of atoms held. In rev-vdW-DF2's tests of this slab with Cl, CO and an adatom, a finer k-mesh than the energies' moved an energy of adsorption by up to 0.01 eV (0.6%), a wider cell (where the site was the same) by 0.04 eV (2.1%), and more held layers by 0.06 eV (3.0%), where the percentages are of those energies' mean size. The clean slab has no moment in rev-vdW-DF2, but r²SCAN+rVV10 has a magnetic state that is 3 meV an atom lower, which isn't used.", "method": "Plane-wave PAW DFT in our DFT code. rev-vdW-DF2 made the structures and vibrations, from starts that learned potentials proposed, and r²SCAN+rVV10, optB88-vdW and RPBE are single points on those structures. optB88-vdW is close kin to rev-vdW-DF2, so their agreement shows little. RPBE has no dispersion, so it binds large fragments too weakly, to the slab and to each other. A star marks what is adsorbed. Energies are electronic, with no zero-point energy unless they say so. PET-MAD ran with D3 dispersion. The slab is Rh64, with its lowest 32 atoms held, in a cell of 1.01 nm² by 22.5 Å, with a dipole correction. Its k-mesh is 2×2 shifted for structures and 3×3 shifted for energies, which are extrapolated from a Gaussian smearing of 0.2 eV. Each energy had a search for lower electronic states. rev-vdW-DF2's also tested for a magnet, and the other methods have spin only where it found one. In a bond or a structure the slab's atoms are marked (s) and the layer's (l), and z is from the slab's highest atom under the layer alone. Atoms count as bonded within 1.22 times the sum of their covalent radii plus 0.1 Å, and hollows of different stacking aren't told apart. Wavenumbers are with the slab held still, so by the reduced mass the stretch of a bond to one of its atoms is too low, by up to about half where that atom is much the lighter. The layer is held still too, so the stretch of a heavy atom's bond to one of its light atoms can be several times too low. The layer's copies are spectators, and whatever the equation names is added to them. Every structure has that same count, which stay whole on the slab but are arranged anew, and its energy is taken against the layer alone, as its own search arranged it, which needn't be the lowest way. What is added can squeeze the spectators into the rest of a small cell, which can cost more than on a wide face at this coverage. Only a metal atom that is added, bare or in a complex, may bond to spectators, and not if one of its ligands is their like. Any other bond to one counts as another species, and so as another step. Whether such a layer would form, or last at a process's temperature, isn't tested here. Each reactant and product is at its lowest found, in a cell of its own with the whole layer.", "the_layer_alone_in_rev-vdW-DF2": {"copies_by_their_bonds": {"Cl to 3 Rh": 4, "Cl to 2 Rh": 2}}, "search": "The learned potential PET-MAD began 18 scans and 40 guesses with the bonds half made, tried tops in 112 further arrangements of the spectators, and refined the lowest. DFT tried 3 of its lowest paths, and a lower one may exist. Moves between sites, of the spectators too, are taken to be faster than the step.", "known_errors": ["Against 15 barriers of small molecules on Ru, Rh, Ir and NiAl, derived from measurements (three are those of functionals that match molecular beams, one of them RPBE), the mean absolute error was 0.41 eV (46% of the mean size) in rev-vdW-DF2, 0.50 (55%) in r²SCAN+rVV10, 0.35 (39%) in optB88-vdW and 0.16 (18%) in RPBE. On average rev-vdW-DF2 put the 7 from the gas 0.56 eV (77%) too low, the 5 splittings on the surface 0.29 eV (31%) too low and the 3 recombinations 0.28 eV (22%) too high. In rev-vdW-DF2, 29 differences between them of over 0.2 eV (0.87 on average) were 58% off, and 86% had the right sign. So rev-vdW-DF2 missed our pass mark (0.2 eV and 25%, with differences under 50% off and 85% right in sign). RPBE met it. Trends between faces are barely tested. No measured case had a halogen, a precursor or a large ligand, or was on Mo or a silicide.", "That check is of clean faces. Among spectators only two values were checked, water's binding among O on Ru and CO's barrier to burning among O on Rh (with 0.44 of a layer, against the measured 0.5), and the mean absolute error was 0.18 eV (20% of the mean size) in rev-vdW-DF2, 0.33 (37%) in r²SCAN+rVV10, 0.18 (21%) in optB88-vdW and 0.27 (30%) in RPBE. These are too few for a pass.", "A lower arrangement may exist. A fragment that is no step's reactant has seldom had such a start.", "Of 161 random states and tops on covered faces, a search twice as long from another seed found one lower by over 0.1 eV for 29 (18%), by 1.12 eV at most, and only a higher one for 25. It found one for 1 of the 2 that had none.", "In 14 random cases with no spin in the narrower cells, VASP's r²SCAN+rVV10 gave the saddles' heights over their two ends within 0.008 eV of this program's on average (1.0% of their mean size), and 0.04 eV at worst."], "outcome": "The top is a saddle that was converged on DFT's forces, with a negative curvature along its mode. DFT relaxations from its two sides gave the structures before and after it. Those could stop at 0.05 eV/Å, so either may be a shelf and no true minimum.", "top_above_the_reactants_eV": {"covered": {"rev-vdW-DF2": 1.3, "r²SCAN+rVV10": 1.38, "optB88-vdW": 1.3, "RPBE": 1.51, "range": "0.21 eV, 15% of their mean size (0.08 eV without RPBE)"}, "clean": {"rev-vdW-DF2": 1.1, "r²SCAN+rVV10": 1.14, "optB88-vdW": 1.08, "RPBE": 1.13}}, "top_above_the_free_molecule_eV": {"covered": {"rev-vdW-DF2": 0.66, "r²SCAN+rVV10": 0.55, "optB88-vdW": 0.58, "RPBE": 1.53, "range": "0.98 eV, 118% of their mean size (0.11 eV without RPBE)", "signs": "agree"}, "clean": {"rev-vdW-DF2": -0.03, "r²SCAN+rVV10": -0.25, "optB88-vdW": -0.03, "RPBE": 0.78}}, "top_above_the_products_eV": {"covered": {"rev-vdW-DF2": 1.15, "r²SCAN+rVV10": 1.27, "optB88-vdW": 1.11, "RPBE": 1.15, "range": "0.16 eV, 14% of their mean size (0.16 eV without RPBE)"}, "clean": {"rev-vdW-DF2": 1.43, "r²SCAN+rVV10": 1.58, "optB88-vdW": 1.32, "RPBE": 1.35}}, "reaction_energy_eV": {"covered": {"rev-vdW-DF2": 0.15, "r²SCAN+rVV10": 0.11, "optB88-vdW": 0.2, "RPBE": 0.36, "range": "0.25 eV, 122% of their mean size (0.09 eV without RPBE)", "signs": "agree"}, "clean": {"rev-vdW-DF2": -0.33, "r²SCAN+rVV10": -0.43, "optB88-vdW": -0.24, "RPBE": -0.23}}, "rise_of_the_top_from_the_clean_face_eV": {"rev-vdW-DF2": 0.69, "r²SCAN+rVV10": 0.8, "optB88-vdW": 0.61, "RPBE": 0.75, "range": "0.19 eV, 27% of their mean size (0.19 eV without RPBE)", "signs": "agree"}, "rates": {"about": "By transition-state theory, at kT/h over the highest in free energy of the top and the two sides, with no tunnelling, diffusion or count of equivalent paths. Where two fragments meet, a constant is per site, and is to be multiplied by both coverages. The adsorbate's atoms vibrate harmonically on a rigid slab, with imaginary modes and those under 50 cm⁻¹ raised to that, which understates the entropy of what is loosely bound. They leave out the layer's own vibrations and the entropy of its arrangements.", "°C": [200, 300, 400], "forward": {"rev-vdW-DF2_zero_point_change_to_the_top_eV": -0.07, "rev-vdW-DF2_prefactor_over_the_top_at_300_°C_per_s": "7.7e+11", "log10_rate_constant_per_s": {"rev-vdW-DF2": [-1.2, 1.1, 2.7], "r²SCAN+rVV10": [-2.1, 0.3, 2.1], "optB88-vdW": [-1.3, 1.0, 2.7], "RPBE": [-3.4, -0.8, 1.1], "range": [2.2, 1.9, 1.6], "range_without_RPBE": [0.9, 0.8, 0.6]}}, "backward": {"rev-vdW-DF2_zero_point_change_to_the_top_eV": -0.03, "rev-vdW-DF2_prefactor_over_the_top_at_300_°C_per_s": "1.5e+13", "log10_rate_constant_per_s": {"rev-vdW-DF2": [1.2, 3.3, 4.8], "r²SCAN+rVV10": [-0.1, 2.2, 3.9], "optB88-vdW": [1.6, 3.7, 5.2], "RPBE": [1.2, 3.3, 4.8], "range": [1.7, 1.5, 1.3], "range_without_RPBE": [1.7, 1.5, 1.3]}}, "from_the_gas": {"about": "Of an ideal gas that is trapped at every collision, and then either leaves or takes this step, on 15 sites a nm². It assumes a free way to where the path begins, which may be a ready hole in the layer, so the real chance may be orders of magnitude lower.", "collisions_per_site_and_s_at_10_Pa": [15000.0, 13000.0, 12000.0], "log10_chance_per_collision_if_the_way_in_is_free": {"rev-vdW-DF2": [-11.4, -10.0, -9.1], "r²SCAN+rVV10": [-10.2, -9.1, -8.2], "optB88-vdW": [-10.6, -9.4, -8.5], "RPBE": [-20.7, -17.7, -15.6], "range": [10.5, 8.6, 7.4], "range_without_RPBE": [1.2, 0.9, 0.9]}}}, "in_rev-vdW-DF2": {"apart": {"HCHO*": "O to 1 Rh", "CH2*": "C to 2 Rh", "O*": "O to 3 Rh"}, "along_the_path": {"before": {"eV_against_the_top_on_the_structures_mesh": -1.28, "parting_C1–O4_Å": 1.38, "bonded": "C to 1 Rh; O to 2 Rh"}, "top": {"eV_against_the_top_on_the_structures_mesh": 0.0, "parting_C1–O4_Å": 2.15, "bonded": "C to 1 Rh; O to 3 Rh"}, "after": {"eV_against_the_top_on_the_structures_mesh": -0.89, "parting_C1–O4_Å": 3.23, "bonded": "C to 2 Rh; O to 3 Rh"}}, "at_the_top": {"bonds_to_the_slab_Å": {"C1–Rh(s)": [1.9], "O4–Rh(s)": [2.0, 2.0, 2.34]}, "own_bonds_Å": {"C1–H2": 1.1, "C1–H3": 1.1}, "bader_charge_e": -0.62, "bader_charges_e": {"C1": -0.08, "H2": 0.1, "H3": 0.09, "O4": -0.72}, "work_function_eV": {"the_layer_alone": 5.45, "with_it": 5.64}, "wavenumbers_cm-1": "381i 160 177 331 493 538 602 687 909 1317 2967 3072", "to_the_nearest_spectators_Å": ["O4–Cl(l) 3.14", "H2–Cl(l) 3.14", "H3–Cl(l) 3.21"], "structure_Å": "C1 0.00 0.00 1.92; H2 0.36 0.87 2.49; H3 -0.55 -0.75 2.50; O4 -1.79 1.06 1.39; Rh(s) 0.59 -0.33 0.14; Rh(s) -2.06 -0.30 -0.05; Rh(s) -3.45 1.98 0.02; Rh(s) -0.74 2.00 -0.03; Cl(l) -3.51 3.65 1.85; Cl(l) 0.48 3.99 2.26; Cl(l) -1.43 -3.80 1.98"}}, "run_times": ["a search for a fragment's layers with the learned potential PET-MAD (80 atoms): 1,320 s on 16 vCPUs (AMD EPYC).", "anneals by molecular dynamics, and relaxations with a learned potential, and not DFT (70 atoms): 82 s on one shared H100.", "relaxations with a learned potential, and not DFT (70 atoms): 1 s on one shared H100.", "rev-vdW-DF2 relaxation of a slab in our DFT code, 4 runs (70 atoms): 43 to 54 s each on 16 vCPUs (AMD EPYC).", "rev-vdW-DF2 single point on a slab in our DFT code, with a search for lower electronic states, 3 runs (70 to 74 atoms): 22 to 303 s each on 16 vCPUs (AMD EPYC).", "a search for a fragment's poses with the learned potential PET-MAD (68 atoms): 93 s on 16 vCPUs (AMD EPYC).", "a search for a step's saddles with the learned potential PET-MAD, 2 runs (68 to 74 atoms): 934 to 1,297 s each on 16 vCPUs (AMD EPYC).", "a search for a fragment's poses among spectators with the learned potential PET-MAD (74 atoms): 424 s on 16 vCPUs (AMD EPYC).", "rev-vdW-DF2 search for a saddle and its ends in our DFT code, with the learned potential PET-MAD choosing the steps (74 atoms): 983 s on 16 vCPUs (AMD EPYC).", "r²SCAN+rVV10 single point on a slab in our DFT code, with a search for lower electronic states, 2 runs (70 to 74 atoms): 106 to 153 s each on 16 vCPUs (AMD EPYC).", "optB88-vdW single point on a slab in our DFT code, with a search for lower electronic states, 2 runs (70 to 74 atoms): 40 to 62 s each on 16 vCPUs (AMD EPYC).", "RPBE single point on a slab in our DFT code, with a search for lower electronic states, 2 runs (70 to 74 atoms): 27 to 41 s each on 16 vCPUs (AMD EPYC).", "rev-vdW-DF2 force constants of an adsorbate by finite differences in our DFT code (74 atoms): 290 s on 16 vCPUs (AMD EPYC)."]}